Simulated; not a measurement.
{"formula": "BaCoF4", "space_group": "Cc", "property": "a calculation that gave no result", "of": {"calculation": "quasi-harmonic phonons", "settings": {"functional": "r2SCAN+U", "axes": true}}, "method": {"name": "quasi-harmonic phonons, for the crystal as relaxed in r²SCAN+U (U = 2.3 eV on Co)", "program": "dft"}, "notes": ["The remaining notes are on the crystal's structure and ground state.", "In our tests on five chlorides and bromides, the gap in r²SCAN with a U was up to 1.5 eV too narrow. We have tested no fluoride, whose gap may be several eV too narrow.", "r²SCAN+U can choose the wrong magnetic order, or give one to a crystal that really has none.", "With a U, an order of the d orbitals can distort a crystal far more than it really does."], "structure": {"cell": {"a": 4.2, "b": 14.545, "c": 5.871, "beta": 90.08}, "sites": [["Ba", "4a", 0, 0.1463, 0], ["Co", "4a", 0.0032, 0.412, 0.9578], ["F", "4a", 0.0001, 0.3335, 0.2349], ["F", "4a", 0.0028, 0.0781, 0.4493], ["F", "4a", 0.0071, 0.4714, 0.6397], ["F", "4a", 0.4976, 0.2004, 0.2588]], "relaxed_in": "r²SCAN+U (U = 2.3 eV on Co)", "starting_structure": "a measured one from the Crystallography Open Database"}, "ground_state": {"method": "r²SCAN+U", "program": "dft", "energy_above_hull_meV_per_atom": 2, "magnetic_order": "antiferromagnetic"}, "notes_on_the_results": {"notes": ["The expansion isn't settled, since at the volume that the crystal has at rest there is an imaginary mode of 8i cm⁻¹ at q = (1/2, 1/2, 1/2), which has 71% of its kinetic energy on Ba. The energy's lowest curvature along any of the modes is −0.010 eV/Å², which here the atoms' finite shifts or the k-points could feign, so whether the crystal is unstable isn't known. Wavevectors q are in the reciprocal axes of the conventional cell.", "The remaining notes are on the crystal's structure and ground state.", "The crystal's structure is within 0.1 Å of space group Cmc2_1.", "The crystal's relaxation began in space group Cmc2_1 with 12 atoms in the primitive cell, and didn't keep that symmetry."]}, "run_times": {"this_calculation": ["The learned potential PET-OMat, relaxation, and quasi-harmonic phonons in supercells (12-atom unit cell): 2.6 min on 4 vCPUs (AMD EPYC).", "The learned potential PET-OMat, search for soft phonons and shears in small supercells, with nothing relaxed (24-atom unit cell, 6 irreducible q-points): 40 s on 4 vCPUs (AMD EPYC).", "The learned potential PET-MAD, search for soft phonons and shears in small supercells, with nothing relaxed (24-atom unit cell, 6 irreducible q-points): 57 s on 4 vCPUs (AMD EPYC).", "r²SCAN+U single point, 1262 runs (spin-polarised): from 14 s (24 atoms, 24 k-points) to 95 s (48 atoms, 12 k-points) on 16 vCPUs, summing to 12 h.", "Together these used 196 vCPU-hours."]}}